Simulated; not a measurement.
{"formula": "HfN", "space_group": "Fm-3m", "property": "dilute substitutional solute", "of": {"solute": "Si"}, "method": {"name": "r²SCAN supercell, relaxed in a fixed cell and corrected for its strain", "program": "dft", "known_error": "In pure non-magnetic metals, plain r²SCAN missed 22 measured heats of solution by 0.13 eV on average and up to 0.5, 32 changes of volume by 0.6 Å³ and up to 3.8, with transition metals' the worst, and 18 bindings with a vacancy by 0.07 eV and up to 0.2, and all three heats at saturation were 0.3 to 0.7 eV too high; no compound was checked."}, "notes": ["One atom of Si took the place of one of N or Hf in a supercell of 54 atoms that repeats every 9.6 Å, and the atoms were relaxed in the fixed cell. Each of two unlike sites was calculated.", "No site between the atoms was calculated. Each relaxation kept its starting symmetry, so a lower form with less would have been missed. Zero-point motion and the entropy of vibrations are left out.", "The values leave out spin–orbit coupling.", "The remaining notes are on the crystal's structure and ground state.", "A real form can lie above another if it is made at high pressure or temperature. DFT can also misrank two forms, as r²SCAN puts rutile above anatase, and hcp Co above bcc."], "caution": "Some of these results are doubtful; see the notes after them.", "structure": {"cell": {"a": 4.525}, "sites": [["Hf", "4a", 0, 0, 0], ["N", "4b", 0.5, 0.5, 0.5]], "relaxed_in": "r²SCAN", "starting_structure": "a measured one from the Crystallography Open Database"}, "values": {"replaces": "N", "heat_of_solution_from_its_element_eV": 2.62, "chemical_potential_of_the_replaced_atom_for_that_heat_from_its_element_eV": -3.23, "heat_of_solution_at_saturation_eV": 3.81, "change_of_volume_Å3_per_solute_atom": 13.8}, "ground_state": {"method": "r²SCAN", "program": "dft", "energy_above_hull_meV_per_atom": 39, "magnetic_order": "none"}, "notes_on_the_results": {"notes": ["Its heat of solution on N is 2.62 eV, counted from Si (space group Fd-3m). That is for the growth of the host that favours the solute most, with a chemical potential, counted from the element at 0 K, of −3.23 eV for N, in equilibrium with solid Hf₃N₂ from the Materials Project. It would be 3.66 eV on Hf, in the growth that favours each. So those differences aren't site preferences. In a growth in which the host is poorest in N, the Si prefers the site of N to that of Hf by 1.67 eV. In a growth in which the host is poorest in Hf, the Si prefers the site of N to that of Hf by 0.41 eV. At saturation the heat on N is 3.81 eV, with chemical potentials, counted from the elements at 0 K, of −0.56 eV for Si and −2.60 eV for N, in equilibrium with solid HfSi from the Materials Project. The higher that is, the less dissolves.", "Relaxing moves the nearest atoms: 6 Hf by 0.12 Å outwards on average. By the cell's stress and the host's bulk modulus, each atom of Si would swell the crystal by 13.8 Å³, or 119% of a mean atom's volume. For the fixed cell's strain, 0.17 eV has been taken off its energy there. For so large a misfit, larger cells changed the heats by up to 0.2 eV in our tests. No moment was put on the solute.", "The remaining notes are on the crystal's structure and ground state.", "The crystal lies 39 meV per atom above another structure of this formula, one from OQMD in space group P6_3/mmc."]}, "run_times": {"this_property": ["Choice of a supercell: 3 s on 16 vCPUs (AMD EPYC).", "r²SCAN single point, 3 runs (2 atoms, 18×18×18 k-mesh): 5 to 7 s each on 4 vCPUs (AMD EPYC), summing to 17 s.", "r²SCAN single point, 2 runs (54 atoms, 6×6×6 k-mesh): 34 to 35 s each on 16 vCPUs (AMD EPYC).", "r²SCAN relaxation in a fixed cell, 4 runs (54 atoms, 3×3×3 k-mesh): from 16 s (4 steps) to 26 s (8 steps) on 16 vCPUs (AMD EPYC), summing to 81 s.", "Together these used 42 vCPU-minutes.", "Its runs, timed or not, include those on the perfect crystal, but not any shared ones behind its elements' energies and its competing phases."]}}